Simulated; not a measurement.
{"formula": "Hf5MoZn4", "space_group": "P4/mmm", "property": "relaxed structure and formation energy", "method": {"name": "r²SCAN", "program": "dft", "known_error": "On alloys and other crystals with few anions or none in our tests, it missed measured formation enthalpies by 0.05 eV per atom and volumes by 1.5% on average. Its competing phases and elements may have used any of our builds. Put on one zero, their energies agreed within 0.13 meV per atom in nine of ten, but about one magnetic run in fifty ended in another state."}, "notes": ["A learned potential took the relaxation's first steps, and DFT finished it. No distortion of lower symmetry was looked for, except any that an order of spins or orbitals brings, so the crystal may be unstable against one.", "The values with spin–orbit coupling rest on a further run, with no atom moved. All the others leave it out.", "The hull is built from a list of measured and predicted phases of these elements, in the same method. Most of those were relaxed by a learned potential and then loosely by DFT, which in a few left the potential's cell as it was.", "In our tests the cohesive energies of 22 transition metals missed by 0.4 eV per atom on average, and a compound carries its elements' errors in proportion.", "The states at the Fermi level are averaged over about 0.1 eV.", "A label such as Hf1 counts that element's sites, in the structure's order.", "The formation energy is relative to hcp Hf, bcc Mo and hcp Zn.", "Our list of phases has no other structure of this formula, so none was compared."], "values": {"formation_energy_eV_per_atom": -0.226, "energy_above_hull_meV_per_atom": 14, "cohesive_energy_eV_per_atom": 4.56, "band_gap_eV": 0.0, "states_at_fermi_level_per_eV_per_atom": 0.43, "unenhanced_sommerfeld_coefficient_mJ_per_K2_per_mol_of_atoms": 1.01, "density_g_per_cm3": 11.59, "volume_Å3_per_atom": 17.9, "magnetic_order": "none", "formation_energy_with_spin_orbit_eV_per_atom": -0.227, "band_gap_with_spin_orbit_eV": 0.0, "states_at_fermi_level_with_spin_orbit_per_eV_per_atom": 0.44, "dimensions_of_bonding": 3, "is_polar": false, "nearest_neighbours_Å": {"Hf–Mo": 2.82, "Hf–Zn": 2.85}, "neighbours": {"Hf1": "8 Zn at 2.85 Å and 6 Hf (2 at 3.23 and 4 at 3.33 Å)", "Hf2": "8 Zn (4 at 2.85 and 4 at 2.86 Å) and 6 Hf (1 at 3.23, 1 at 3.29 and 4 at 3.33 Å)", "Hf3": "4 Mo at 2.82 Å, 4 Zn at 2.89 Å and 6 Hf (1 at 3.12, 1 at 3.29 and 4 at 3.33 Å)", "Mo": "8 Hf at 2.82 Å, 2 Zn at 3.24 Å and 4 Mo at 3.33 Å", "Zn1": "8 Hf (4 at 2.85 and 4 at 2.86 Å) and 6 Zn (1 at 3.21, 1 at 3.24 and 4 at 3.33 Å)", "Zn2": "8 Hf (4 at 2.85 and 4 at 2.89 Å), 5 Zn (1 at 3.24 and 4 at 3.33 Å) and 1 Mo at 3.24 Å"}, "lowest_mixture_of_other_formulas": [{"formula": "Hf6MoZn5", "space_group": "Cmmm", "share_of_atoms": 0.9, "formation_energy_eV_per_atom": -0.244, "structure_is_from": "Alexandria"}, {"formula": "Hf2MoZn", "space_group": "P4/mmm", "share_of_atoms": 0.1, "formation_energy_eV_per_atom": -0.196, "structure_is_from": "OQMD"}], "energy_above_that_mixture_meV_per_atom": 14}, "structure": {"cell": {"a": 3.328, "c": 16.168}, "sites": [["Hf", "1a", 0, 0, 0], ["Hf", "2g", 0, 0, 0.2], ["Hf", "2g", 0, 0, 0.4035], ["Mo", "1d", 0.5, 0.5, 0.5], ["Zn", "2h", 0.5, 0.5, 0.0992], ["Zn", "2h", 0.5, 0.5, 0.2995]], "relaxed_in": "r²SCAN", "before_relaxation": {"source": "a calculated one from the Alexandria database", "space_group": "P4/mmm", "cell": {"a": 3.353, "c": 16.212}, "sites": [["Hf", "1a", 0, 0, 0], ["Hf", "2g", 0, 0, 0.2001], ["Hf", "2g", 0, 0, 0.404], ["Mo", "1d", 0.5, 0.5, 0.5], ["Zn", "2h", 0.5, 0.5, 0.0994], ["Zn", "2h", 0.5, 0.5, 0.2996]]}}, "notes_on_the_results": {"notes": ["No lower state came from starting with parallel or opposed spins."]}, "run_times": {"relaxation_and_ground_state": ["The learned potential PET-MAD, first guess at the structure, which DFT may not use (10 atoms): 13 s on 4 vCPUs (AMD EPYC).", "r²SCAN single point, 6 runs (10 atoms): from 12 s (256 k-points, light settings) to 28 s (256 k-points, spin-polarised, light settings) on 4 vCPUs (AMD EPYC), summing to 2.0 min.", "r²SCAN single point, 4 runs (20 atoms, 128 k-points, spin-polarised, light settings): 19 to 20 s each on 16 vCPUs (AMD EPYC), summing to 79 s.", "r²SCAN relaxation (10 atoms, 256 k-points, 4 steps): 9 s on 16 vCPUs (AMD EPYC).", "r²SCAN single point with band energies (10 atoms, 288 k-points, bands at 141 k-points): 12 s on 16 vCPUs (AMD EPYC).", "r²SCAN single point with density of states (10 atoms, 98 k-points, 784-point k-mesh for the density of states): 25 s on 4 vCPUs (AMD EPYC).", "r²SCAN+SOC single point with density of states (10 atoms, 98 k-points, 784-point k-mesh for the density of states): 29 s on 16 vCPUs (AMD EPYC).", "Together these used 45 vCPU-minutes."]}}